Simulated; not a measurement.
{"formula": "BaSr2(BO3)2", "space_group": "C2/m", "property": "effective masses", "method": {"name": "r²SCAN without spin–orbit coupling or phonons, as the bare bands' conductivity masses, averaged over each edge's carriers at 300 K", "program": "The DFT code and BoltzTraP2 26.3.1", "known_error": "In our tests against HSE06 with spin–orbit coupling, r²SCAN's mean masses were 8% off for the electrons of 12 semiconductors and 13% off for the holes of nine, which were mostly too light."}, "notes": ["A carrier's mass is the harmonic mean over directions.", "The distance to the next band is the least at one k-point, among the states within 0.1 eV of the edge.", "The remaining notes are on the crystal's structure and ground state.", "The gap in r²SCAN is typically 20 to 30% too narrow, by our tests."], "values": {"electron_mass_mₑ": 0.68, "electron_masses_by_direction_mₑ": {"along b": 0.53, "at 2° from the normal to the ab plane": 0.57, "at 2° from a": 1.3}, "electron_density_of_states_mass_mₑ": 0.71, "effective_density_of_conduction_states_at_300_K_per_cm3": 1.5e+19, "conduction_bottom_at": "Γ", "distance_to_the_next_conduction_band_eV": 1.23, "hole_mass_mₑ": 1.7, "hole_masses_by_direction_mₑ": {"along b": 1.0, "normal to the bc plane": 1.4, "along c": 9.8}, "hole_density_of_states_mass_mₑ": 2.2, "effective_density_of_valence_states_at_300_K_per_cm3": 8.3e+19, "valence_top_at": "Γ", "distance_to_the_next_valence_band_eV": 0.15}, "structure": {"cell": {"a": 9.291, "b": 5.22, "c": 7.218, "beta": 114.16}, "sites": [["Ba", "2a", 0, 0, 0], ["Sr", "4i", 0.1903, 0, 0.6456], ["B", "4i", 0.4722, 0, 0.2818], ["O", "4i", 0.3122, 0, 0.1721], ["O", "8j", 0.057, 0.2728, 0.3331]], "relaxed_in": "r²SCAN", "starting_structure": "a calculated one from the Alexandria database"}, "ground_state": {"method": "r²SCAN", "program": "dft", "energy_above_hull_meV_per_atom": 84, "magnetic_order": "none"}, "run_times": {"this_property": ["r²SCAN single point with band energies (11 atoms, 60 k-points, bands at 93 k-points): 15 s on 4 vCPUs (AMD EPYC).", "r²SCAN single point with band energies, 4 runs (11 atoms, 60 k-points): from 7 s (bands at 255 k-points) to 13 s (bands at 272 k-points) on 16 vCPUs, summing to 39 s.", "BoltzTraP2, band interpolation and Boltzmann transport (11 atoms, 3 bands, 592 irreducible k-points): 9 s on 4 vCPUs (AMD EPYC).", "Together these used 12 vCPU-minutes."]}}